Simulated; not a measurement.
{"formula": "VTe2", "space_group": "P-6m2", "property": "magnetic ground state among collinear orders", "method": {"name": "r²SCAN+rVV10", "program": "dft", "known_error": "On metals of V to Ni other than oxides and halides in our tests, it told rightly whether a magnet has a net moment or is an antiferromagnet in 82 of 96, made strong magnets' net moments 14% too large on average, and gave moments to 13 of 22 that have no magnetic order."}, "notes": ["The moments are spins alone, and a site's is that within a sphere whose radius is about 0.4 of its atom's shortest bond.", "A label such as V1 counts that element's sites, in the structure's order.", "The values with spin–orbit coupling rest on a further run, with no atom moved and the spins started along c. All the others leave it out.", "The polarisation is averaged over about 0.1 eV.", "Moments that are too large can reverse the polarisation's sign, as they do in iron.", "r²SCAN+rVV10 can give a metal moments that are too large, or that the real one lacks, and can choose the wrong order."], "caution": "Some of these results are doubtful; see the notes after them.", "values": {"magnetic_order": "ferrimagnetic", "kind_of_order_is_decided_in_this_method": false, "net_moment_μB_per_formula_unit": 0.0, "site_moments_μB": {"V1": -1.26, "V2": -1.25, "V3": 1.26, "Te1": 0.12, "Te2": 0.12, "Te3": -0.12, "Te4": -0.12}, "spin_polarisation_at_fermi_level_percent": 4, "with_spin_orbit": {"sizes_of_spin_moments_μB": {"V": 1.27}}, "without_it_on_the_same_k_points": {"sizes_of_spin_moments_μB": {"V": 1.26}}, "list_of_orders": [{"order": "the ground state's order (spins opposed in none of the V1–V1 pairs at 3.62 Å, all of the V1–V3 pairs at 6.93 Å and all of the V2–V3 pairs at 7.24 Å)", "energy_meV_per_magnetic_atom": -3.9}, {"order": "spins opposed in none of the V1–V1 pairs at 3.62 Å, all of the V1–V3 pairs at 6.93 Å and none of the V2–V3 pairs at 7.24 Å", "energy_meV_per_magnetic_atom": -2.3}, {"order": "spins opposed in none of the V1–V1 pairs at 3.62 Å, half of the V1–V3 pairs at 6.93 Å and half of the V2–V3 pairs at 7.24 Å", "energy_meV_per_magnetic_atom": -2.1}, {"order": "parallel spins", "energy_meV_per_magnetic_atom": 0}]}, "structure": {"cell": {"a": 3.624, "c": 27.428}, "sites": [["V", "1a", 0, 0, 0], ["V", "1d", "1/3", "2/3", 0.5], ["V", "2g", 0, 0, 0.2495], ["Te", "2g", 0, 0, 0.4371], ["Te", "2h", "1/3", "2/3", 0.0628], ["Te", "2i", "2/3", "1/3", 0.1869], ["Te", "2i", "2/3", "1/3", 0.3126]], "relaxed_in": "r²SCAN+rVV10", "starting_structure": "a calculated one from the Open Quantum Materials Database"}, "ground_state": {"method": "r²SCAN+rVV10", "program": "dft", "energy_above_hull_meV_per_atom": 138}, "notes_on_the_results": {"notes": ["By their coarse meshes of k-points, the list's energies can be several meV off.", "The crystal lies 138 meV per atom above another structure of this formula, one built by analogy with a form of MnTe₂, in space group Pa-3.", "Another structure of this formula, one from the Materials Project in space group P-3m1, lies 34 meV per atom below the crystal.", "The magnetic order is undecided, since the lowest states are too close to rank with confidence. One of them has a net moment of 0.5 μB per formula unit, and the values are for another. Its opposed V moments are equal, as in an antiferromagnet, and it counts as ferrimagnetic only because no symmetry relates their sites. Spins are parallel out to 6.28 Å, and opposed in all of the V1–V3 pairs at 6.84 Å and in all of the V2–V3 pairs at 7.18 Å.", "This is the lowest state found from 11 collinear starts. The list's distances and energies, per V, are from rougher runs with fewer k-points, on the structure relaxed from parallel spins. With the two compared states relaxed and with the full k-points, this state lies 4.1 meV per V below parallel spins. The list leaves out further states, from −1.8 up.", "The V ions lie on a symmetry axis and, by a rough count from the net moment, may have their d level partly filled, and no run started from a Jahn–Teller distortion that alternates from ion to ion. So r²SCAN+rVV10 could have missed a gap that needs such a distortion, or an order of the orbitals or charges.", "The ground state's bands, in r²SCAN+rVV10, touch or overlap only slightly, and that functional can close a real gap."]}}